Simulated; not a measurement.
{"formula": "Sr3Ir2O9", "space_group": "R-3c", "property": "Bader charges", "method": {"name": "r²SCAN, with Bader's analysis of the density", "program": "our DFT code", "known_error": "In our tests on over 100 crystals, our DFT code's and VASP's mean charges of an element differed by 0.01 e in the median, and by about 0.3 e at most, in perchlorates, where our DFT code's match a calculation with all the electrons."}, "notes": ["Sites are numbered by element in the order of the structure's list, and are given only where an element's atoms differ by 0.05 e or more.", "A Bader charge is not an oxidation state: in a salt it's usually smaller, and in an alloy it also counts how the atoms share the space.", "Our own script averages the atoms' charges, and gives any maximum of the density on a bond between two like atoms of a non-metal or metalloid to those atoms.", "The values leave out spin–orbit coupling.", "The remaining notes are on the crystal's structure and ground state.", "With spin–orbit coupling a gap in r²SCAN is usually too narrow, so it needn't be nearer the real one than the gap without.", "The magnetic orders were compared without spin–orbit coupling, which is strong on Ir, and can change which is lowest.", "r²SCAN can choose the wrong magnetic order, or give one to a crystal that really has none."], "caution": "The crystal's structure or ground state is in some doubt; see the notes after the results.", "structure": {"cell": {"a": 9.658, "c": 13.531}, "sites": [["Sr", "18e", 0.3347, 0, 0.25], ["Ir", "12c", 0, 0, 0.1472], ["O", "18e", 0.8452, 0, 0.25], ["O", "36f", 0.0022, 0.1707, 0.416]], "relaxed_in": "r²SCAN", "starting_structure": "a calculated one from the Alexandria database"}, "values": {"mean_charges_e": {"Sr": 1.68, "Ir": 2.12, "O": -1.03}, "charges_of_unlike_sites_e": {"O1": -1.12, "O2": -0.98}, "mean_basin_volumes_Å3": {"Sr": 16.2, "Ir": 10.6, "O": 12.5}}, "ground_state": {"method": "r²SCAN", "program": "our DFT code", "energy_above_hull_meV_per_atom": 26, "magnetic_order": "antiferromagnetic"}, "notes_on_the_results": {"notes": ["The remaining notes are on the crystal's structure and ground state.", "The crystal lies 26 meV per atom above another structure of this formula, one from our own calculations in space group Cm.", "Without a U, the gap in r²SCAN of a compound with moments on an open d shell can be several times too narrow."]}, "run_times": {"this_property": ["Our DFT code, r²SCAN single point with Bader charges (28 atoms, 108 k-points, spin-polarised): 41 s on 16 vCPUs (AMD EPYC)."]}}